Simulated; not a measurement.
{"formula": "SmAsO4", "space_group": "I4_1/a", "property": "band gap under pressure", "method": {"name": "r²SCAN, from cells of slightly less and more volume with the shape and atoms relaxed, at 0 K", "program": "our DFT code", "known_error": "In our tests of r²SCAN on nine mostly stiff crystals without moments, the gap's dE/d ln V was on average 1.0 eV from the measured one and its dE/dP 7 meV per GPa, though a soft crystal's error per GPa can be many times that; none of those tests used our PAW files with 4f in the core."}, "notes": ["With 4f held in the core, the band edges are those of the other electrons, and the real crystal may have a 4f level between them.", "The remaining notes are on the crystal's structure and ground state.", "Sm is calculated as trivalent, with its 4f electrons held in the core, so their moment and levels are left out. Its PAW file is pslibrary's, regenerated with an added f projector that was set by agreement with VASP.", "Sm's empty 4f level may really lie below the conduction band, and narrow the gap.", "The gap in r²SCAN is usually too narrow, unless a real 4f level lies inside it."], "structure": {"origin_choice": 2, "cell": {"a": 5.071, "c": 11.456}, "sites": [["Sm", "4a", 0, 0.25, 0.125], ["As", "4b", 0, 0.25, 0.625], ["O", "16f", 0.1395, 0.0023, 0.703]], "relaxed_in": "r²SCAN", "starting_structure": "a calculated one from the Materials Project"}, "values": {"gap_slope_with_pressure_meV_per_GPa": 39.6, "gap_slope_with_log_volume_eV": -6.13, "least_direct_gap_slope_with_log_volume_eV": -6.13, "hydrostatic_bulk_modulus_GPa": 155}, "ground_state": {"method": "r²SCAN", "program": "our DFT code", "energy_above_hull_meV_per_atom": 0, "band_gap_eV": 4.96, "magnetic_order_without_4f_moments": "none"}, "notes_on_the_results": {"notes": ["With 2% less and more volume (steps of 0.02 in ln V), and the shape and atoms relaxed, the pressure changes by +3.24 and −2.94 GPa, which is a bulk modulus of 155 GPa. Each 1% of volume changes a by 0.28% and c by 0.43%.", "The r²SCAN gap changes by +124 meV when squeezed and by −121 meV when stretched, so dE/d ln V is −6.13 eV and dE/dP is 39.6 meV per GPa.", "The gap stays direct, so the least direct gap has nearly the same slope."]}, "run_times": {"this_property": ["Our DFT code, r²SCAN relaxation in a fixed cell, 5 runs (12 atoms, 256 k-points): from 6 s (4 steps) to 10 s (3 steps) on 16 vCPUs (AMD EPYC), summing to 39 s.", "Our DFT code, r²SCAN single point with band energies, 3 runs (12 atoms, 75 k-points, bands at 24 k-points): 8 to 9 s each on 4 vCPUs (Intel Xeon), summing to 26 s.", "Together these used 12 vCPU-minutes."]}}